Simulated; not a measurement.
{"formula": "AlSb", "space_group": "F-43m", "property": "point defect", "of": {"defect": "Sb on Al's site"}, "method": {"name": "HSE06 supercell at one k-point, with the atoms relaxed from where r²SCAN+rVV10 left them after a search in PBEsol, and corrected for its size, with r²SCAN+rVV10's changes of energy in a larger supercell of 128 atoms", "program": "VASP 6.6.1, with our DFT code for the band gap and the permittivities, and pydefect 0.10.1 for the correction", "known_error": "This sort of defect wasn't checked systematically, but donors' levels deeper than 0.1 eV were 0.3 eV from measured ones on average, and anion vacancies' 0.5 eV; those tests had no larger supercell and no relaxation in the hybrid."}, "notes": ["Charges from +2 to −4 were calculated, in a supercell of 54 atoms whose images lie 13.1 Å apart. There, at one mean-value k-point, away from Γ, VASP relaxed 24 defect structures with PBEsol, and then, with r²SCAN+rVV10, the best at each charge that the defect held. A relaxation stops, often at its first step in the second functional, once it is predicted to gain under 4 meV more in the first or 8 meV in the second, and that gain is counted. One that runs out of steps may have up to 50 meV left. The size correction (after Kumagai and Oba) uses a static permittivity of 11.4.", "Only the nearest neighbours are listed, so longer bonds may be left out.", "The remaining notes are on the crystal's structure and ground state.", "The gap in r²SCAN+rVV10 is typically 20 to 30% too narrow, by our tests.", "With spin–orbit coupling a gap in r²SCAN+rVV10 is usually too narrow, so it needn't be nearer the real one than the gap without."], "caution": "Some of these results are doubtful; see the notes after them.", "values": {"host_band_gap_eV": 1.76, "stable_charges": [2, 1, 0], "transition_levels": [{"charges": "+2/+1", "above_valence_band_eV": 0.56, "below_conduction_band_eV": 1.2}, {"charges": "+1/0", "above_valence_band_eV": 0.98, "below_conduction_band_eV": 0.78}], "capture_of_a_carrier": {"charge_before": 0, "captures": "hole", "zero_phonon_line_eV": 0.98, "relaxation_energy_eV": 0.14, "mean_phonon_energy_meV": 31, "huang_rhys_factor": null, "classical_barrier_to_nonradiative_capture_eV": 1.22, "emission_peak_if_radiative_eV": 0.84, "emission_width_at_300_K_eV": 0.22}}, "structure": {"cell": {"a": 6.158}, "sites": [["Al", "4a", 0, 0, 0], ["Sb", "4c", 0.25, 0.25, 0.25]], "relaxed_in": "r²SCAN+rVV10", "starting_structure": "a measured one from the Crystallography Open Database"}, "ground_state": {"method": "r²SCAN+rVV10", "program": "our DFT code", "energy_above_hull_meV_per_atom": 0, "magnetic_order": "none"}, "notes_on_the_results": {"notes": ["VASP then relaxed the perfect cell and seven of the defect's structures in HSE06, on the same lattice but without dispersion forces. The perfect cell's atoms hardly moved. The valence-band top is the perfect cell's highest level, moved by r²SCAN's step from its k-point to the true top, and the gap of 1.8 eV is HSE06's by our DFT code. These values leave out spin–orbit coupling, which narrows the ground state's gap by 0.21 eV.", "With r²SCAN+rVV10, VASP also relaxed the states that are stable or nearly so in a larger supercell, of 128 atoms whose images lie 17.4 Å apart, and corrected them likewise. That changed their energies by −0.01 eV at +2, 0.00 eV at +1, +0.02 eV at 0, +0.06 eV at −1, +0.04 eV at −2 and +0.17 eV at −3. HSE06 wasn't run in that cell, and its energies at those charges are given the same changes.", "As the Fermi level rises through the gap, the defect's charge goes from +2 to +1, then 0. (+2/+1) lies 0.56 eV above the valence-band top and 1.20 eV below the conduction-band bottom. (+1/0) lies 0.98 eV above the valence-band top and 0.78 eV below the conduction-band bottom. No negative state was found to be stable in the gap (though the crossing (0/−1) lies only 0.04 eV inside the conduction band).", "Counting from the valence-band top, the study from r²SCAN+rVV10's energies, in the same gap, has (+2/+1) at 0.44 eV; (+1/0) at 0.90 eV; (0/−1) at 1.65 eV.", "At a charge of +2, it has 4 Sb at 2.82 Å, where Al had 4 Sb at 2.67 Å. At a charge of +1, with one unpaired electron and 87% of the atoms' spin on five Sb, it has 4 Sb at 2.84 to 2.88 Å, where Al had 4 Sb at 2.67 Å. At a charge of 0, it has 4 Sb at 2.85 to 2.92 Å, where Al had 4 Sb at 2.67 Å.", "At a charge of −2 it can rearrange, but the best such structure that was found misses being stable by 0.19 eV where it comes nearest: it has 1 Al at 2.84 Å and 4 Sb at 2.86 to 3.42 Å, where Al had 4 Sb at 2.67 Å, and lies 1.2 Å off the site, and one Sb atom has moved 1.2 Å away from the defect's site.", "The defect's own relaxation in HSE06 gained 0.01 eV at +2, 0.01 eV at +1, 0.01 eV at 0, 0.01 eV at −1, 0.02 eV at −2, 0.01 eV at −3 and 0.02 eV at −4.", "At a charge of 0 the defect can capture a hole from the valence-band top, which frees 0.98 eV. The atoms then move, by 3.8 amu^½ Å in mass-weighted distance, and give 0.14 eV to phonons, so the emission peaks at 0.84 eV. Of that relaxation, 0.02 eV is the correction for the cell's size, mostly for the ions' polarisation beyond it. The motion and its forces are only those within the cell. By the forces that set off that motion, the phonons' mean energy is 31 meV, and so the Huang–Rhys factor is 4.7. That makes the band 0.16 eV wide at half its height in the cold, and 0.22 eV at 300 K. The two states' parabolas cross 1.2 eV up, which is the classical barrier to capture without light. Any error in HSE06's gap passes into these energies. Stiff modes rule the phonons' mean energy, and far softer ones the atoms' motion, so that Huang–Rhys factor can't be trusted. In our one test, HSE06 put the emission of C in GaN 0.6 eV too low."]}, "run_times": {"this_property": ["Our DFT code, r²SCAN single point, 2 runs (2 atoms): 2 s (6×6×6 k-mesh) and 2 s (9×9×9 k-mesh) on 4 vCPUs (AMD EPYC).", "Our DFT code, r²SCAN single point with band energies, 3 runs (2 atoms): from 2 s (6×6×6 k-mesh, bands at 46 k-points) to 3 s (6×6×6 k-mesh, bands at 19 k-points) on 4 vCPUs (AMD EPYC), summing to 7 s.", "Our DFT code, HSE06 single point with band energies (2 atoms, 6×6×6 k-mesh, bands at 3 k-points): 6 s on 16 vCPUs (AMD EPYC).", "Our DFT code, r²SCAN DFPT Γ-point phonons, permittivity and Born charges with their ground state (2 atoms, 6×6×6 k-mesh, 11×11×11 k-mesh for the density and further k-points of its own for the field's response): 11 s on 4 vCPUs (AMD EPYC).", "pydefect, finite-size charge corrections, 39 runs: 1 to 3 s each on 4 vCPUs, summing to 84 s.", "Its runs, timed or not, include those on the perfect crystal, and the semilocal search for the defect's structures."]}}